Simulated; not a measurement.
{"formula": "Bi3O3(AsO4)", "space_group": "R3m", "property": "spin–orbit splittings at the band edges", "method": {"name": "r²SCAN with spin–orbit coupling", "program": "dft", "known_error": "In our tests on 11 semiconductors with no atom heavier than tellurium, r²SCAN's split-off energies were typically 5% under the measured ones (in Carrier and Wei, arXiv:cond-mat/0403409), while its gaps are usually too narrow, and its spin splittings have had only one test against measurement (Sakano et al., arXiv:1205.3005)."}, "notes": ["The bands, and so the gap, were made self-consistent with spin–orbit coupling, with no atom moved.", "Coordinates of k are in the reciprocal axes of the conventional cell.", "The remaining notes are on the crystal's structure and ground state.", "With spin–orbit coupling a gap in r²SCAN is usually too narrow, so it needn't be nearer the real one than the gap without."], "values": {"r²SCAN_gap_without_the_coupling_eV": 2.71, "r²SCAN_gap_with_the_coupling_eV": 2.39, "valence_top_at": "near k = (0.4, 0.04, 0.32)", "conduction_bottom_at": "near k = (0, 0.34, 0.39)", "valence_spin_splitting_meV": 11, "valence_spin_splitting_coefficient_α_eV_Å": 0.14, "conduction_spin_splitting_meV": 370}, "structure": {"cell": {"a": 7.977, "c": 9.29}, "sites": [["Bi", "9b", 0.1563, 0.8437, 0], ["As", "3a", 0, 0, 0.6456], ["O", "3a", 0, 0, 0.8309], ["O", "9b", 0.2083, 0.7917, 0.7457], ["O", "9b", 0.2177, 0.7823, 0.2473]], "relaxed_in": "r²SCAN", "starting_structure": "a calculated one, made by putting other elements into a structure from the Materials Project or the Crystallography Open Database and relaxing it with the learned potential PET-OMat"}, "ground_state": {"method": "r²SCAN", "program": "dft", "energy_above_hull_meV_per_atom": 57, "magnetic_order": "none"}, "notes_on_the_results": {"notes": ["Without the coupling, neither edge is a threefold level that lies clear of the other bands, so no split-off energy is given.", "Spins at the valence edge: the band's two branches lie 11 meV apart. The edge lies 0.144 Å⁻¹ from the zone-boundary point k = (0.5, 0, 0.5), where time reversal makes them meet, and 5.5 meV higher than the band there. Near that point they part by 2αk, with a linear coefficient α of 0.14 eV Å along [0 1 0] and next to nothing across it. The edge was found in a direction in which α is under 0.05 eV Å. The spins keep mostly to one axis, roughly along [2 1 −3]. Their component along it makes up 93% of their squared length, with each direction of k weighted by its splitting squared. The points that are equivalent to it, or nearly, have other axes, and over them all the share is 71%. Rashba's pattern makes up 35% of the spins' squared length, with the same weights.", "Spins at the conduction edge: the band's two branches lie 372 meV apart. The edge is a valley away from the k-points at which time reversal makes them meet, so it has no linear coefficient. Of such points the band comes nearest to the edge at the zone-boundary point k = (0.5, 0, 0.5), 111 meV higher, near which its branches part by 2αk, with α of 0.67 eV Å along [0 1 0], 0.46 roughly along [2 1 1], and next to nothing at right angles to both.", "The remaining notes are on the crystal's structure and ground state.", "Without spin–orbit coupling, a wide gap in r²SCAN of an oxide of Bi is typically within about 10% of the measured edge of absorption."]}, "run_times": {"this_property": ["r²SCAN+SOC single point with band energies (11 atoms, 54 k-points, with a search for the band edges over many further k-points): 20 s on 16 vCPUs (AMD EPYC)."]}}